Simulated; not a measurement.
{"formula": "C11H11F2NO3", "space_group": "P2_1", "property": "band gap", "method": {"name": "HSE06, without phonons or spin–orbit coupling, but for the values that name the coupling", "program": "dft", "known_error": "In our tests on crystals of molecules or rare-gas atoms, HSE06's gap was 2 to 4.6 eV narrower than our G₀W₀'s and 3.8 narrower than one measured band gap, though 0.3 above one edge of absorption."}, "notes": ["Coordinates of k are in the reciprocal axes of the conventional cell."], "values": {"band_gap_eV": 4.93, "gap_type": "direct", "valence_top_at": "zone-boundary point k = (0.5, 0, 0)", "conduction_bottom_at": "zone-boundary point k = (0.5, 0, 0)", "least_direct_gap_eV": 4.93, "band_gap_with_spin_orbit_eV": 4.93}, "structure": {"cell": {"a": 4.77, "b": 8.276, "c": 13.244, "beta": 89.2}, "sites": [["C", "2a", 0.0248, 0, 0.2003], ["C", "2a", 0.0685, 0.1795, 0.2051], ["C", "2a", 0.0285, 0.7495, 0.6919], ["C", "2a", 0.0773, 0.1706, 0.7972], ["C", "2a", 0.0955, 0.7382, 0.2747], ["C", "2a", 0.1446, 0.9036, 0.2747], ["C", "2a", 0.1455, 0.4306, 0.8724], ["C", "2a", 0.2015, 0.2653, 0.8715], ["C", "2a", 0.2173, 0.971, 0.4501], ["C", "2a", 0.394, 0.1898, 0.9465], ["C", "2a", 0.3872, 0.0582, 0.5266], ["H", "2a", 0.0691, 0.3834, 0.4208], ["H", "2a", 0.1177, 0.0418, 0.7958], ["H", "2a", 0.1911, 0.6633, 0.3317], ["H", "2a", 0.2415, 0.5074, 0.9284], ["H", "2a", 0.2624, 0.1596, 0.5554], ["H", "2a", 0.2877, 0.0932, 0.9884], ["H", "2a", 0.4703, 0.2778, 0.0008], ["H", "2a", 0.425, 0.6359, 0.0924], ["H", "2a", 0.4263, 0.9759, 0.5892], ["H", "2a", 0.476, 0.0444, 0.3357], ["H", "2a", 0.4162, 0.6034, 0.5047], ["O", "2a", -0.0034, 0.899, 0.4746], ["O", "2a", 0.1369, 0.3576, 0.3458], ["O", "2a", 0.2476, 0.7025, 0.6538], ["N", "2a", 0.3033, 0.9759, 0.353], ["F", "2a", 0.0815, 0.7576, 0.8676], ["F", "2a", 0.343, 0.2178, 0.1871]], "relaxed_in": "r²SCAN+rVV10", "starting_structure": "a measured one from the Crystallography Open Database"}, "ground_state": {"method": "r²SCAN+rVV10", "program": "dft", "energy_above_hull_meV_per_atom": 227, "band_gap_eV": 4.14, "magnetic_order": "none"}, "notes_on_the_results": {"notes": ["Spin–orbit coupling doesn't change the gap in r²SCAN on this structure, and so is taken not to change HSE06's.", "The remaining notes are on the crystal's structure and ground state.", "Its volume ends 7% smaller than in the measured structure from which it began. The calculation leaves out thermal and zero-point expansion."]}, "run_times": {"this_property": ["HSE06 single point with band energies (56 atoms, 18 k-points, bands at 7 k-points): 48 s on 16 vCPUs (AMD EPYC).", "r²SCAN single point, 2 runs (56 atoms): 12 s (24 k-points) and 14 s (72 k-points) on 16 vCPUs.", "r²SCAN single point with band energies, 3 runs (56 atoms, 24 k-points): from 17 s (bands at 32 k-points) to 29 s (bands at 52 k-points) on 16 vCPUs (AMD EPYC), summing to 63 s.", "r²SCAN+SOC single point with band energies (56 atoms, 24 k-points, with a search for the band edges over many further k-points): 90 s on 16 vCPUs (AMD EPYC).", "Together these used 61 vCPU-minutes.", "Of these, the runs added for a study of the band edges with spin–orbit coupling (methods run: r²SCAN, r²SCAN+SOC) used 48 vCPU-minutes.", "A calculation may also rest on runs that weren't added for it."]}}